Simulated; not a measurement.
{"formula": "LaNiRhGaSn", "space_group": "P4/nmm", "property": "plasma frequency and Fermi velocity", "method": {"name": "r²SCAN", "program": "The DFT code and BoltzTraP2 26.3.1", "known_error": "In our tests on 28 metals, its plasma frequencies missed the measured ones by 13% in the median and were mostly too high, most of all in the magnets Fe and FeSn, at 1.7 and 2.6 times the measured."}, "notes": ["BoltzTraP2 interpolated the bands from 270 irreducible k-points. The sums over the Fermi surface are at 300 K, without spin–orbit coupling. The plasma frequency is Drude's, unscreened. All electrons are taken to have one mean free path λ, which isn't calculated. Correlations that make electrons heavier are left out."], "structure": {"origin_choice": 2, "cell": {"a": 4.366, "c": 10.233}, "sites": [["La", "2c", 0.25, 0.25, 0.264], ["Ni", "2c", 0.25, 0.25, 0.6091], ["Rh", "2a", 0.75, 0.25, 0], ["Ga", "2b", 0.75, 0.25, 0.5], ["Sn", "2c", 0.25, 0.25, 0.8577]], "relaxed_in": "r²SCAN", "starting_structure": "a calculated one from the Open Quantum Materials Database"}, "values": {"plasma_frequency_eV": 3.8, "rms_fermi_velocity_1e5_m_per_s": 4.01, "resistivity_times_mean_free_path_1e-16_ohm_m2": 14.5, "lowest_plasma_frequency_eV": 3.42, "highest_plasma_frequency_eV": 3.97, "resistivity_times_mean_free_path_along_best_axis_1e-16_ohm_m2": 12.8, "resistivity_times_mean_free_path_along_worst_axis_1e-16_ohm_m2": 19.5}, "ground_state": {"method": "r²SCAN", "program": "dft", "energy_above_hull_meV_per_atom": 41, "magnetic_order": "none"}, "notes_on_the_results": {"notes": ["The plasma frequency is 3.97 eV in the ab plane and 3.42 along c, with a root mean square of 3.80. On their own k-mesh, these sums have 0.67 states per eV and atom at the Fermi level.", "The resistivity times λ is 12.8 × 10⁻¹⁶ Ω m² in the ab plane and 19.5 along c, with a harmonic mean of 14.5."]}, "run_times": {"this_property": ["r²SCAN single point with band energies (10 atoms, 256 k-points, bands at 50 k-points): 28 s on 4 vCPUs (AMD EPYC).", "r²SCAN single point with band energies, 4 runs (10 atoms, 256 k-points): from 14 s (bands at 115 k-points) to 21 s (bands at 320 k-points) on 16 vCPUs (AMD EPYC), summing to 70 s.", "BoltzTraP2, band interpolation and Boltzmann transport, 3 runs (10 atoms, 9 bands): from 4 s (50 irreducible k-points) to 5 s (270 irreducible k-points) on 4 vCPUs (AMD EPYC), summing to 13 s.", "Together these used 21 vCPU-minutes."]}}